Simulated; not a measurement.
{"material": "monolayer α-In₂Se₃ (octahedral In down) on Sb(01-12)", "family": "contacts to monolayer semiconductors", "design": {"channel": "octa-down-In2Se3", "contact": "Sb", "face": "(01-12)"}, "system": "monolayer α-In₂Se₃ (octahedral In down) on Sb(01-12)", "channel": "α-In₂Se₃ (octahedral In down)", "contact": "Sb", "contact_structure": "arsenic type", "contact_face": "(01-12)", "method": "One unstrained sheet on a slab of the contact, relaxed in r²SCAN+rVV10 by our DFT code, with 0.1 eV of Gaussian smearing, from a structure that the learned potential PET-MAD had chosen and relaxed. The free sheet's HSE06 band edges, with spin–orbit shifts from r²SCAN in VASP, are placed by the electrostatic potential at the sheet's innermost atoms. The values are the cells' weighted mean.", "check_against_measurements": {"summary": "Against published spectra of 18 monolayers on clean conductors (such as those of Bruix et al.), hole barriers were 0.20 eV off (root mean square, and 0.64 at worst), and the change from one channel to another 0.13 eV off, while three monolayer transistors' electron barriers (Xing et al. and Liu et al.) were 0.16 to 0.63 eV under the calculated ones. The change from one contact to another is much less sure: in those spectra it was 0.23 eV off, no better than predicting no change (0.20), and in devices, mostly of thicker flakes that were calculated as one sheet, it was 0.34 eV off against 0.42, a gain that rests on one laboratory's series, with only 5 of 14 large calculated changes measured at half their size or more. One more measured contact gave no result, as its relaxation didn't settle. A later comparison, with one spectrum each of MoSSe, WSSe, PtTe₂, phosphorene, arsenene and PbI₂ (such as that of Sakano et al.), was worse: their hole barriers were 0.38 eV off (0.73 for phosphorene), and a change of channel 0.41 eV, against 0.73 for predicting none. Beyond those, only the dichalcogenides of Mo and W, PtSe₂, InSe and GaSe were compared. The other properties, the metallic compounds and most of the other contacts weren't.", "properties": {"electron barrier": {"bar": "missed, with an error of 0.23 eV in a change of contact in spectra, against 0.20 for predicting no change, though it met the bar in devices and, over all the spectra, for a change of channel", "least_change_taken_as_resolved": "0.45 eV"}, "hole barrier": {"bar": "missed, with an error of 0.23 eV in a change of contact in spectra, against 0.20 for predicting no change, though it met the bar in devices and, over all the spectra, for a change of channel", "least_change_taken_as_resolved": "0.45 eV"}}, "failed": {"a barrier's change between two contacts, against spectra": "an error in a change of 0.23 eV, against a bar of 0.40 and 0.20 for predicting no change, though it beat that against devices"}}, "limits": "This is an ideal, clean and static contact to an undoped sheet, unlike a metal that is evaporated straight onto one. The free sheet's edges are moved rigidly, which leaves out the contact's screening of the gap and the mixing of their states. Barriers read from transistors can be far lower. Only pure Fe, Co and Ni have spin, and no charge density wave is looked for, though a contact's free top layer can relax into one. The sheet can shift one thin slab's work function by up to about 0.3 eV.", "notes": ["its edges are moved with the potential at its middle, so once carriers enter a band that lies on one side, the barriers can be off by about 0.3 eV"], "caution": "Some of these results are doubtful; see the notes after them.", "definitions": "The electron barrier is the sheet's conduction edge less the Fermi level, and the hole barrier the Fermi level less its valence edge. The spacing is between the two facing planes of atoms. The work of separation parts the two without letting either relax.", "free_sheet": {"structure": "α", "lattice_A": [4.028, 4.028], "ionisation_energy_eV": 6.893, "electron_affinity_eV": 5.355}, "values": {"electron_barrier_eV": -0.361, "hole_barrier_eV": 1.899, "work_function_of_slab_underside_eV": 4.293, "vacuum_level_change_on_adding_sheet_eV": -0.463, "rigid_work_of_separation_J_per_m2": 0.357, "spacing_between_outer_planes_A": 3.342}, "cells": [{"contact_thickness": "8 planes", "contact_strains": [0.0317, 0.0102], "area_A2": 224.8, "weight": 0.5, "values": {"electron_barrier_eV": -0.381, "hole_barrier_eV": 1.919, "work_function_of_slab_underside_eV": 4.207, "vacuum_level_change_on_adding_sheet_eV": -0.395, "rigid_work_of_separation_J_per_m2": 0.373, "spacing_between_outer_planes_A": 3.318}, "largest_force_eV_per_A": 0.036, "structure_from_learned_potential": {"cell_A": [[-4.028, 13.953, 0.0], [-16.111, 0.0, 0.0], [0.0, 0.0, 33.237]], "symbols": ["Se", "In", "Se", "In", "Se", "Se", "In", "Se", "In", "Se", "Se", "In", "Se", "In", "Se", "Se", "In", "Se", "In", "Se", "Se", "In", "Se", "In", "Se", "Se", "In", "Se", "In", "Se", "Se", "In", "Se", "In", "Se", "Se", "In", "Se", "In", "Se", "Se", "In", "Se", "In", "Se", "Se", "In", "Se", "In", "Se", "Se", "In", "Se", "In", "Se", "Se", "In", "Se", "In", "Se", "Se", "In", "Se", "In", "Se", "Se", "In", "Se", "In", "Se", "Se", "In", "Se", "In", "Se", "Se", "In", "Se", "In", "Se", "Sb", "Sb", "Sb", "Sb", "Sb", "Sb", "Sb", "Sb", "Sb", "Sb", "Sb", "Sb", "Sb", "Sb", "Sb", "Sb", "Sb", "Sb", "Sb", "Sb", "Sb", "Sb", "Sb", "Sb", "Sb", "Sb", "Sb", "Sb", "Sb", "Sb", "Sb", "Sb", "Sb", "Sb", "Sb", "Sb", "Sb", "Sb", "Sb", "Sb", "Sb", "Sb", "Sb", "Sb", "Sb", "Sb", "Sb", "Sb", "Sb", "Sb", "Sb", "Sb", "Sb", "Sb", "Sb", "Sb", "Sb", "Sb", "Sb", "Sb", "Sb", "Sb", "Sb", "Sb", "Sb", "Sb", "Sb", "Sb", "Sb", "Sb", "Sb", "Sb", "Sb", "Sb", "Sb", "Sb", "Sb", "Sb", "Sb", "Sb", "Sb", "Sb", "Sb", "Sb", "Sb", "Sb", "Sb", "Sb"], "positions_A": [[-21.121, 9.603, 26.224], [-21.121, 11.93, 24.995], [-21.113, 11.934, 22.473], [-19.116, 10.756, 20.812], [-21.123, 9.596, 19.476], [-23.134, 13.092, 26.225], [-23.137, 15.417, 24.993], [-23.128, 15.422, 22.47], [-21.123, 14.247, 20.81], [-23.126, 13.086, 19.469], [-25.147, 16.581, 26.226], [-25.151, 18.905, 24.994], [-25.144, 18.909, 22.471], [-23.137, 17.738, 20.811], [-25.144, 16.581, 19.465], [-27.16, 20.071, 26.227], [-27.164, 22.394, 24.991], [-27.161, 22.401, 22.469], [-25.148, 21.232, 20.826], [-27.159, 20.078, 19.471], [-17.091, 9.602, 26.23], [-17.093, 11.93, 25.001], [-17.098, 11.921, 22.478], [-15.072, 10.765, 20.841], [-17.084, 9.593, 19.492], [-19.107, 13.091, 26.23], [-19.107, 15.418, 25.001], [-19.112, 15.41, 22.477], [-17.096, 14.241, 20.84], [-19.102, 13.083, 19.477], [-21.122, 16.58, 26.226], [-21.121, 18.907, 24.998], [-21.126, 18.904, 22.474], [-19.118, 17.727, 20.837], [-21.124, 16.574, 19.474], [-23.135, 20.068, 26.225], [-23.134, 22.395, 24.997], [-23.133, 22.397, 22.475], [-21.136, 21.217, 20.824], [-23.147, 20.064, 19.475], [-13.062, 9.601, 26.236], [-13.062, 11.928, 25.01], [-13.063, 11.935, 22.489], [-11.059, 10.773, 20.832], [-13.067, 9.613, 19.488], [-15.078, 13.087, 26.237], [-15.074, 15.415, 25.012], [-15.081, 15.422, 22.493], [-13.075, 14.263, 20.851], [-15.078, 13.09, 19.501], [-17.091, 16.577, 26.235], [-17.088, 18.904, 25.006], [-17.095, 18.911, 22.486], [-15.079, 17.757, 20.857], [-17.084, 16.571, 19.514], [-19.105, 20.067, 26.23], [-19.104, 22.394, 25.001], [-19.109, 22.391, 22.479], [-17.083, 21.245, 20.839], [-19.098, 20.056, 19.511], [-9.033, 9.608, 26.225], [-9.037, 11.932, 24.99], [-9.032, 11.94, 22.468], [-7.013, 10.774, 20.824], [-9.041, 9.622, 19.486], [-11.045, 13.096, 26.228], [-11.051, 15.421, 24.992], [-11.042, 15.43, 22.472], [-9.018, 14.266, 20.817], [-11.06, 13.109, 19.508], [-13.058, 16.583, 26.233], [-13.064, 18.907, 24.998], [-13.054, 18.92, 22.478], [-11.036, 17.756, 20.816], [-13.072, 16.593, 19.511], [-15.074, 20.069, 26.234], [-15.078, 22.394, 25.002], [-15.071, 22.403, 22.48], [-13.059, 21.242, 20.814], [-15.08, 20.077, 19.496], [-7.803, 11.546, 16.159], [-5.23, 7.743, 16.159], [-2.664, 3.946, 16.158], [-0.111, 0.144, 16.159], [-14.019, 12.834, 16.157], [-11.448, 9.015, 16.161], [-8.89, 5.209, 16.163], [-6.34, 1.402, 16.161], [-17.69, 10.296, 16.159], [-15.123, 6.492, 16.159], [-12.562, 2.689, 16.158], [-9.623, 2.351, 16.171], [-11.088, 12.498, 16.17], [-8.524, 8.698, 16.168], [-5.963, 4.899, 16.169], [-15.847, 3.633, 16.17], [-17.325, 13.783, 16.172], [-14.768, 9.979, 16.171], [-12.192, 6.158, 16.17], [-3.405, 1.1, 16.169], [-4.868, 11.247, 16.17], [-2.296, 7.442, 16.169], [-4.69, 10.949, 13.316], [-2.126, 7.144, 13.316], [-15.675, 3.338, 13.316], [-17.139, 13.486, 13.316], [-10.914, 12.217, 13.316], [-8.351, 8.412, 13.316], [-5.788, 4.607, 13.316], [-3.225, 0.801, 13.316], [-14.576, 9.68, 13.316], [-12.013, 5.875, 13.316], [-9.45, 2.07, 13.316], [-6.516, 1.701, 13.301], [-7.981, 11.849, 13.301], [-5.418, 8.043, 13.301], [-2.855, 4.238, 13.301], [-12.741, 2.97, 13.301], [-14.206, 13.117, 13.301], [-11.643, 9.312, 13.301], [-9.08, 5.506, 13.301], [-0.292, 0.433, 13.301], [-17.868, 10.58, 13.301], [-15.304, 6.775, 13.301], [-17.801, 10.482, 9.845], [-15.238, 6.677, 9.845], [-12.675, 2.871, 9.845], [-14.14, 13.019, 9.845], [-7.915, 11.75, 9.845], [-5.352, 7.945, 9.845], [-2.788, 4.14, 9.845], [-0.225, 0.334, 9.845], [-11.576, 9.214, 9.845], [-9.013, 5.408, 9.845], [-6.45, 1.603, 9.845], [-3.516, 1.234, 9.848], [-4.981, 11.382, 9.848], [-2.418, 7.576, 9.848], [-15.966, 3.771, 9.848], [-9.741, 2.503, 9.848], [-11.206, 12.65, 9.848], [-8.643, 8.845, 9.848], [-6.08, 5.04, 9.848], [-17.431, 13.918, 9.848], [-14.868, 10.113, 9.848], [-12.304, 6.308, 9.848], [-14.802, 10.015, 7.01], [-12.238, 6.21, 7.01], [-9.675, 2.404, 7.01], [-11.14, 12.552, 7.01], [-4.915, 11.283, 7.01], [-2.352, 7.478, 7.01], [-15.9, 3.673, 7.01], [-17.365, 13.82, 7.01], [-8.577, 8.746, 7.01], [-6.014, 4.941, 7.01], [-3.45, 1.136, 7.01], [-0.517, 0.767, 7.0], [-18.093, 10.915, 7.0], [-15.53, 7.109, 7.0], [-12.966, 3.304, 7.0], [-6.742, 2.036, 7.0], [-8.206, 12.183, 7.0], [-5.643, 8.378, 7.0], [-3.08, 4.572, 7.0], [-14.431, 13.452, 7.0], [-11.868, 9.646, 7.0], [-9.305, 5.841, 7.0]]}, "structure_after_dft": {"cell_A": [[-4.028, 13.953, 0.0], [-16.111, 0.0, 0.0], [0.0, 0.0, 33.237]], "symbols": ["Se", "In", "Se", "In", "Se", "Se", "In", "Se", "In", "Se", "Se", "In", "Se", "In", "Se", "Se", "In", "Se", "In", "Se", "Se", "In", "Se", "In", "Se", "Se", "In", "Se", "In", "Se", "Se", "In", "Se", "In", "Se", "Se", "In", "Se", "In", "Se", "Se", "In", "Se", "In", "Se", "Se", "In", "Se", "In", "Se", "Se", "In", "Se", "In", "Se", "Se", "In", "Se", "In", "Se", "Se", "In", "Se", "In", "Se", "Se", "In", "Se", "In", "Se", "Se", "In", "Se", "In", "Se", "Se", "In", "Se", "In", "Se", "Sb", "Sb", "Sb", "Sb", "Sb", "Sb", "Sb", "Sb", "Sb", "Sb", "Sb", "Sb", "Sb", "Sb", "Sb", "Sb", "Sb", "Sb", "Sb", "Sb", "Sb", "Sb", "Sb", "Sb", "Sb", "Sb", "Sb", "Sb", "Sb", "Sb", "Sb", "Sb", "Sb", "Sb", "Sb", "Sb", "Sb", "Sb", "Sb", "Sb", "Sb", "Sb", "Sb", "Sb", "Sb", "Sb", "Sb", "Sb", "Sb", "Sb", "Sb", "Sb", "Sb", "Sb", "Sb", "Sb", "Sb", "Sb", "Sb", "Sb", "Sb", "Sb", "Sb", "Sb", "Sb", "Sb", "Sb", "Sb", "Sb", "Sb", "Sb", "Sb", "Sb", "Sb", "Sb", "Sb", "Sb", "Sb", "Sb", "Sb", "Sb", "Sb", "Sb", "Sb", "Sb", "Sb", "Sb", "Sb"], "positions_A": [[-21.124, 9.607, 26.211], [-21.124, 11.932, 24.983], [-21.114, 11.928, 22.458], [-19.102, 10.751, 20.802], [-21.114, 9.595, 19.451], [-23.134, 13.098, 26.216], [-23.144, 15.421, 24.981], [-23.123, 15.418, 22.454], [-21.113, 14.24, 20.788], [-23.123, 13.086, 19.443], [-25.146, 16.59, 26.222], [-25.16, 18.91, 24.982], [-25.136, 18.911, 22.454], [-23.13, 17.731, 20.785], [-25.142, 16.582, 19.437], [-27.16, 20.08, 26.222], [-27.17, 22.401, 24.983], [-27.152, 22.403, 22.456], [-25.145, 21.227, 20.79], [-27.167, 20.082, 19.447], [-17.094, 9.59, 26.231], [-17.09, 11.918, 25.008], [-17.095, 11.92, 22.479], [-15.073, 10.772, 20.836], [-17.072, 9.583, 19.476], [-19.111, 13.083, 26.225], [-19.108, 15.409, 24.999], [-19.11, 15.408, 22.471], [-17.098, 14.244, 20.834], [-19.093, 13.071, 19.453], [-21.127, 16.577, 26.215], [-21.122, 18.903, 24.992], [-21.125, 18.899, 22.465], [-19.118, 17.724, 20.825], [-21.118, 16.564, 19.444], [-23.141, 20.069, 26.21], [-23.135, 22.396, 24.987], [-23.134, 22.391, 22.462], [-21.126, 21.213, 20.816], [-23.134, 20.057, 19.449], [-13.064, 9.6, 26.25], [-13.064, 11.925, 25.021], [-13.064, 11.943, 22.496], [-11.058, 10.788, 20.834], [-13.065, 9.623, 19.484], [-15.081, 13.086, 26.244], [-15.07, 15.413, 25.02], [-15.084, 15.43, 22.495], [-13.078, 14.281, 20.849], [-15.081, 13.101, 19.493], [-17.096, 16.57, 26.235], [-17.081, 18.9, 25.014], [-17.099, 18.913, 22.487], [-15.081, 17.771, 20.849], [-17.086, 16.575, 19.501], [-19.108, 20.056, 26.23], [-19.098, 22.385, 25.009], [-19.11, 22.392, 22.482], [-17.083, 21.252, 20.84], [-19.089, 20.053, 19.496], [-9.035, 9.613, 26.222], [-9.04, 11.938, 24.988], [-9.027, 11.941, 22.461], [-7.013, 10.772, 20.795], [-9.053, 9.63, 19.472], [-11.046, 13.098, 26.231], [-11.052, 15.424, 24.999], [-11.039, 15.43, 22.472], [-9.017, 14.268, 20.801], [-11.067, 13.125, 19.495], [-13.059, 16.583, 26.245], [-13.067, 18.907, 25.009], [-13.052, 18.918, 22.483], [-11.029, 17.76, 20.807], [-13.069, 16.611, 19.499], [-15.075, 20.069, 26.251], [-15.082, 22.391, 25.016], [-15.07, 22.407, 22.49], [-13.054, 21.25, 20.819], [-15.075, 20.093, 19.488], [-7.796, 11.524, 16.157], [-5.228, 7.723, 16.157], [-2.661, 3.924, 16.159], [-0.102, 0.129, 16.156], [-14.009, 12.802, 16.147], [-11.444, 8.987, 16.159], [-8.887, 5.178, 16.164], [-6.332, 1.374, 16.162], [-17.683, 10.284, 16.146], [-15.12, 6.479, 16.137], [-12.552, 2.667, 16.136], [-9.631, 2.356, 16.143], [-11.09, 12.502, 16.144], [-8.526, 8.702, 16.152], [-5.968, 4.906, 16.16], [-15.853, 3.652, 16.16], [-17.324, 13.796, 16.163], [-14.766, 9.982, 16.159], [-12.201, 6.167, 16.151], [-3.41, 1.11, 16.163], [-4.874, 11.265, 16.16], [-2.306, 7.461, 16.158], [-4.69, 10.949, 13.295], [-2.126, 7.144, 13.295], [-15.675, 3.338, 13.295], [-17.139, 13.486, 13.295], [-10.914, 12.217, 13.295], [-8.351, 8.412, 13.295], [-5.788, 4.607, 13.295], [-3.225, 0.801, 13.295], [-14.576, 9.68, 13.295], [-12.013, 5.875, 13.295], [-9.45, 2.07, 13.295], [-6.516, 1.701, 13.281], [-7.981, 11.849, 13.281], [-5.418, 8.043, 13.281], [-2.855, 4.238, 13.281], [-12.741, 2.97, 13.281], [-14.206, 13.117, 13.281], [-11.643, 9.312, 13.281], [-9.08, 5.506, 13.281], [-0.292, 0.433, 13.281], [-17.868, 10.58, 13.281], [-15.304, 6.775, 13.281], [-17.801, 10.482, 9.893], [-15.238, 6.677, 9.893], [-12.675, 2.871, 9.893], [-14.14, 13.019, 9.893], [-7.915, 11.75, 9.893], [-5.352, 7.945, 9.893], [-2.788, 4.14, 9.893], [-0.225, 0.334, 9.893], [-11.576, 9.214, 9.893], [-9.013, 5.408, 9.893], [-6.45, 1.603, 9.893], [-3.516, 1.234, 9.89], [-4.981, 11.382, 9.89], [-2.418, 7.576, 9.89], [-15.966, 3.771, 9.89], [-9.741, 2.503, 9.89], [-11.206, 12.65, 9.89], [-8.643, 8.845, 9.89], [-6.08, 5.04, 9.89], [-17.431, 13.918, 9.89], [-14.868, 10.113, 9.89], [-12.304, 6.308, 9.89], [-14.802, 10.015, 7.038], [-12.238, 6.21, 7.038], [-9.675, 2.404, 7.038], [-11.14, 12.552, 7.038], [-4.915, 11.283, 7.038], [-2.352, 7.478, 7.038], [-15.9, 3.673, 7.038], [-17.365, 13.82, 7.038], [-8.577, 8.746, 7.038], [-6.014, 4.941, 7.038], [-3.45, 1.136, 7.038], [-0.517, 0.767, 7.03], [-18.093, 10.915, 7.03], [-15.53, 7.109, 7.03], [-12.966, 3.304, 7.03], [-6.742, 2.036, 7.03], [-8.206, 12.183, 7.03], [-5.643, 8.378, 7.03], [-3.08, 4.572, 7.03], [-14.431, 13.452, 7.03], [-11.868, 9.646, 7.03], [-9.305, 5.841, 7.03]]}}, {"contact_thickness": "10 planes", "contact_strains": [0.0317, 0.0102], "area_A2": 224.8, "weight": 0.5, "values": {"electron_barrier_eV": -0.341, "hole_barrier_eV": 1.879, "work_function_of_slab_underside_eV": 4.38, "vacuum_level_change_on_adding_sheet_eV": -0.532, "rigid_work_of_separation_J_per_m2": 0.341, "spacing_between_outer_planes_A": 3.365}, "largest_force_eV_per_A": 0.005, "structure_from_learned_potential": {"cell_A": [[-4.028, 13.953, 0.0], [-16.111, 0.0, 0.0], [0.0, 0.0, 36.151]], "symbols": ["Se", "In", "Se", "In", "Se", "Se", "In", "Se", "In", "Se", "Se", "In", "Se", "In", "Se", "Se", "In", "Se", "In", "Se", "Se", "In", "Se", "In", "Se", "Se", "In", "Se", "In", "Se", "Se", "In", "Se", "In", "Se", "Se", "In", "Se", "In", "Se", "Se", "In", "Se", "In", "Se", "Se", "In", "Se", "In", "Se", "Se", "In", "Se", "In", "Se", "Se", "In", "Se", "In", "Se", "Se", "In", "Se", "In", "Se", "Se", "In", "Se", "In", "Se", "Se", "In", "Se", "In", "Se", "Se", "In", "Se", "In", "Se", "Sb", "Sb", "Sb", "Sb", "Sb", "Sb", "Sb", "Sb", "Sb", "Sb", "Sb", "Sb", "Sb", "Sb", "Sb", "Sb", "Sb", "Sb", "Sb", "Sb", "Sb", "Sb", "Sb", "Sb", "Sb", "Sb", "Sb", "Sb", "Sb", "Sb", "Sb", "Sb", "Sb", "Sb", "Sb", "Sb", "Sb", "Sb", "Sb", "Sb", "Sb", "Sb", "Sb", "Sb", "Sb", "Sb", "Sb", "Sb", "Sb", "Sb", "Sb", "Sb", "Sb", "Sb", "Sb", "Sb", "Sb", "Sb", "Sb", "Sb", "Sb", "Sb", "Sb", "Sb", "Sb", "Sb", "Sb", "Sb", "Sb", "Sb", "Sb", "Sb", "Sb", "Sb", "Sb", "Sb", "Sb", "Sb", "Sb", "Sb", "Sb", "Sb", "Sb", "Sb", "Sb", "Sb", "Sb", "Sb", "Sb", "Sb", "Sb", "Sb", "Sb", "Sb", "Sb", "Sb", "Sb", "Sb", "Sb", "Sb", "Sb", "Sb", "Sb", "Sb", "Sb", "Sb", "Sb", "Sb", "Sb", "Sb"], "positions_A": [[-29.342, 7.58, 29.15], [-29.343, 9.905, 27.918], [-29.338, 9.914, 25.392], [-27.332, 8.743, 23.741], [-29.34, 7.583, 22.39], [-31.354, 11.07, 29.149], [-31.356, 13.394, 27.914], [-31.353, 13.402, 25.388], [-29.336, 12.236, 23.742], [-31.356, 11.073, 22.4], [-33.366, 14.558, 29.148], [-33.369, 16.882, 27.914], [-33.363, 16.89, 25.389], [-31.337, 15.729, 23.739], [-33.372, 14.556, 22.417], [-35.381, 18.044, 29.148], [-35.383, 20.37, 27.918], [-35.375, 20.378, 25.393], [-33.35, 19.218, 23.745], [-35.382, 18.045, 22.414], [-25.31, 7.579, 29.146], [-25.314, 9.906, 27.92], [-25.318, 9.91, 25.394], [-23.326, 8.733, 23.752], [-25.325, 7.574, 22.388], [-27.326, 11.066, 29.15], [-27.329, 13.393, 27.924], [-27.326, 13.398, 25.398], [-25.333, 12.225, 23.747], [-27.331, 11.066, 22.388], [-29.342, 14.554, 29.151], [-29.344, 16.881, 27.922], [-29.336, 16.887, 25.396], [-27.336, 15.709, 23.742], [-29.336, 14.551, 22.385], [-31.356, 18.043, 29.151], [-31.358, 20.369, 27.922], [-31.348, 20.376, 25.395], [-29.348, 19.199, 23.735], [-31.355, 18.044, 22.382], [-21.282, 7.58, 29.138], [-21.284, 9.905, 27.907], [-21.287, 9.903, 25.381], [-19.256, 8.76, 23.748], [-21.286, 7.577, 22.412], [-23.294, 11.068, 29.14], [-23.298, 13.394, 27.912], [-23.301, 13.388, 25.385], [-21.274, 12.234, 23.751], [-23.305, 11.066, 22.406], [-25.308, 14.557, 29.144], [-25.312, 16.882, 27.914], [-25.315, 16.878, 25.387], [-23.302, 15.706, 23.753], [-25.317, 14.548, 22.395], [-27.323, 18.045, 29.143], [-27.328, 20.371, 27.915], [-27.332, 20.371, 25.388], [-25.331, 19.193, 23.756], [-27.332, 18.033, 22.392], [-17.259, 7.578, 29.145], [-17.258, 9.907, 27.923], [-17.251, 9.909, 25.398], [-15.234, 8.747, 23.746], [-17.256, 7.588, 22.396], [-19.274, 11.066, 29.147], [-19.271, 13.395, 27.925], [-19.27, 13.396, 25.401], [-17.261, 12.228, 23.756], [-19.27, 11.079, 22.389], [-21.287, 14.556, 29.147], [-21.283, 16.881, 27.918], [-21.287, 16.887, 25.394], [-19.276, 15.72, 23.764], [-21.279, 14.558, 22.396], [-23.297, 18.046, 29.141], [-23.298, 20.369, 27.908], [-23.3, 20.374, 25.382], [-21.277, 19.221, 23.755], [-23.291, 18.039, 22.407], [-7.793, 11.543, 19.18], [-5.224, 7.743, 19.18], [-2.67, 3.947, 19.18], [-0.103, 0.144, 19.172], [-14.01, 12.818, 19.171], [-11.448, 9.015, 19.169], [-8.889, 5.209, 19.166], [-6.329, 1.397, 19.17], [-17.67, 10.283, 19.17], [-15.111, 6.483, 19.173], [-12.55, 2.677, 19.168], [-9.635, 2.39, 19.149], [-11.1, 12.524, 19.152], [-8.539, 8.712, 19.154], [-5.979, 4.907, 19.152], [-15.853, 3.653, 19.163], [-17.324, 13.803, 19.16], [-14.763, 9.999, 19.153], [-12.2, 6.199, 19.151], [-3.416, 1.11, 19.15], [-4.878, 11.264, 19.156], [-2.3, 7.45, 19.16], [-4.69, 10.949, 16.23], [-2.126, 7.144, 16.23], [-15.675, 3.338, 16.23], [-17.139, 13.486, 16.23], [-10.914, 12.217, 16.23], [-8.351, 8.412, 16.23], [-5.788, 4.607, 16.23], [-3.225, 0.801, 16.23], [-14.576, 9.68, 16.23], [-12.013, 5.875, 16.23], [-9.45, 2.07, 16.23], [-6.516, 1.701, 16.226], [-7.981, 11.849, 16.226], [-5.418, 8.043, 16.226], [-2.855, 4.238, 16.226], [-12.741, 2.97, 16.226], [-14.206, 13.117, 16.226], [-11.643, 9.312, 16.226], [-9.08, 5.506, 16.226], [-0.292, 0.433, 16.226], [-17.868, 10.58, 16.226], [-15.304, 6.775, 16.226], [-17.801, 10.482, 13.124], [-15.238, 6.677, 13.124], [-12.675, 2.871, 13.124], [-14.14, 13.019, 13.124], [-7.915, 11.75, 13.124], [-5.352, 7.945, 13.124], [-2.788, 4.14, 13.124], [-0.225, 0.334, 13.124], [-11.576, 9.214, 13.124], [-9.013, 5.408, 13.124], [-6.45, 1.603, 13.124], [-3.516, 1.234, 13.084], [-4.981, 11.382, 13.084], [-2.418, 7.576, 13.084], [-15.966, 3.771, 13.084], [-9.741, 2.503, 13.084], [-11.206, 12.65, 13.084], [-8.643, 8.845, 13.084], [-6.08, 5.04, 13.084], [-17.431, 13.918, 13.084], [-14.868, 10.113, 13.084], [-12.304, 6.308, 13.084], [-14.802, 10.015, 9.925], [-12.238, 6.21, 9.925], [-9.675, 2.404, 9.925], [-11.14, 12.552, 9.925], [-4.915, 11.283, 9.925], [-2.352, 7.478, 9.925], [-15.9, 3.673, 9.925], [-17.365, 13.82, 9.925], [-8.577, 8.746, 9.925], [-6.014, 4.941, 9.925], [-3.45, 1.136, 9.925], [-0.517, 0.767, 9.919], [-18.093, 10.915, 9.919], [-15.53, 7.109, 9.919], [-12.966, 3.304, 9.919], [-6.742, 2.036, 9.919], [-8.206, 12.183, 9.919], [-5.643, 8.378, 9.919], [-3.08, 4.572, 9.919], [-14.431, 13.452, 9.919], [-11.868, 9.646, 9.919], [-9.305, 5.841, 9.919], [-11.802, 9.548, 7.017], [-9.238, 5.743, 7.017], [-6.675, 1.937, 7.017], [-8.14, 12.085, 7.017], [-18.026, 10.816, 7.017], [-15.463, 7.011, 7.017], [-12.9, 3.206, 7.017], [-14.365, 13.353, 7.017], [-5.577, 8.279, 7.017], [-3.014, 4.474, 7.017], [-0.45, 0.669, 7.017], [-13.628, 0.3, 7.0], [-15.093, 10.448, 7.0], [-12.53, 6.642, 7.0], [-9.967, 2.837, 7.0], [-3.742, 1.568, 7.0], [-5.206, 11.716, 7.0], [-2.643, 7.911, 7.0], [-16.191, 4.105, 7.0], [-11.431, 12.984, 7.0], [-8.868, 9.179, 7.0], [-6.305, 5.374, 7.0]]}, "structure_after_dft": {"cell_A": [[-4.028, 13.953, 0.0], [-16.111, 0.0, 0.0], [0.0, 0.0, 36.151]], "symbols": ["Se", "In", "Se", "In", "Se", "Se", "In", "Se", "In", "Se", "Se", "In", "Se", "In", "Se", "Se", "In", "Se", "In", "Se", "Se", "In", "Se", "In", "Se", "Se", "In", "Se", "In", "Se", "Se", "In", "Se", "In", "Se", "Se", "In", "Se", "In", "Se", "Se", "In", "Se", "In", "Se", "Se", "In", "Se", "In", "Se", "Se", "In", "Se", "In", "Se", "Se", "In", "Se", "In", "Se", "Se", "In", "Se", "In", "Se", "Se", "In", "Se", "In", "Se", "Se", "In", "Se", "In", "Se", "Se", "In", "Se", "In", "Se", "Sb", "Sb", "Sb", "Sb", "Sb", "Sb", "Sb", "Sb", "Sb", "Sb", "Sb", "Sb", "Sb", "Sb", "Sb", "Sb", "Sb", "Sb", "Sb", "Sb", "Sb", "Sb", "Sb", "Sb", "Sb", "Sb", "Sb", "Sb", "Sb", "Sb", "Sb", "Sb", "Sb", "Sb", "Sb", "Sb", "Sb", "Sb", "Sb", "Sb", "Sb", "Sb", "Sb", "Sb", "Sb", "Sb", "Sb", "Sb", "Sb", "Sb", "Sb", "Sb", "Sb", "Sb", "Sb", "Sb", "Sb", "Sb", "Sb", "Sb", "Sb", "Sb", "Sb", "Sb", "Sb", "Sb", "Sb", "Sb", "Sb", "Sb", "Sb", "Sb", "Sb", "Sb", "Sb", "Sb", "Sb", "Sb", "Sb", "Sb", "Sb", "Sb", "Sb", "Sb", "Sb", "Sb", "Sb", "Sb", "Sb", "Sb", "Sb", "Sb", "Sb", "Sb", "Sb", "Sb", "Sb", "Sb", "Sb", "Sb", "Sb", "Sb", "Sb", "Sb", "Sb", "Sb", "Sb", "Sb", "Sb", "Sb"], "positions_A": [[-29.341, 7.59, 29.216], [-29.347, 9.912, 27.983], [-29.339, 9.902, 25.456], [-27.331, 8.726, 23.792], [-29.352, 7.581, 22.451], [-31.354, 11.078, 29.218], [-31.358, 13.401, 27.984], [-31.352, 13.394, 25.459], [-29.338, 12.223, 23.793], [-31.372, 11.074, 22.472], [-33.364, 14.563, 29.224], [-33.371, 16.887, 27.991], [-33.363, 16.884, 25.466], [-31.345, 15.719, 23.794], [-33.387, 14.563, 22.49], [-35.375, 18.048, 29.235], [-35.386, 20.372, 28.001], [-35.376, 20.373, 25.476], [-33.358, 19.21, 23.8], [-35.396, 18.052, 22.494], [-25.321, 7.576, 29.221], [-25.312, 9.906, 28.005], [-25.325, 9.895, 25.478], [-23.312, 8.728, 23.847], [-25.305, 7.563, 22.468], [-27.334, 11.07, 29.217], [-27.329, 13.397, 27.995], [-27.332, 13.384, 25.468], [-25.319, 12.214, 23.829], [-27.318, 11.054, 22.461], [-29.345, 14.562, 29.214], [-29.347, 16.887, 27.985], [-29.34, 16.872, 25.458], [-27.329, 15.699, 23.805], [-29.334, 14.545, 22.449], [-31.356, 18.053, 29.214], [-31.363, 20.376, 27.982], [-31.352, 20.362, 25.455], [-29.345, 19.186, 23.792], [-31.356, 18.039, 22.442], [-21.286, 7.571, 29.246], [-21.279, 9.899, 28.021], [-21.29, 9.902, 25.496], [-19.268, 8.758, 23.84], [-21.285, 7.573, 22.516], [-23.3, 11.057, 29.245], [-23.295, 13.383, 28.02], [-23.304, 13.383, 25.495], [-21.284, 12.237, 23.842], [-23.292, 11.051, 22.505], [-25.316, 14.545, 29.238], [-25.31, 16.873, 28.016], [-25.323, 16.869, 25.489], [-23.307, 15.714, 23.85], [-25.302, 14.534, 22.486], [-27.333, 18.037, 29.227], [-27.324, 20.366, 28.011], [-27.341, 20.358, 25.484], [-25.328, 19.195, 23.853], [-27.317, 18.024, 22.472], [-17.251, 7.582, 29.244], [-17.262, 9.905, 28.01], [-17.254, 9.909, 25.485], [-15.24, 8.746, 23.814], [-17.265, 7.59, 22.487], [-19.268, 11.069, 29.248], [-19.274, 13.393, 28.018], [-19.272, 13.398, 25.493], [-17.265, 12.235, 23.83], [-19.281, 11.082, 22.486], [-21.286, 14.554, 29.248], [-21.283, 16.881, 28.022], [-21.291, 16.888, 25.498], [-19.284, 15.729, 23.843], [-21.298, 14.567, 22.498], [-23.301, 18.039, 29.247], [-23.293, 20.367, 28.022], [-23.306, 20.374, 25.497], [-21.29, 19.224, 23.845], [-23.307, 18.048, 22.512], [-7.791, 11.55, 19.104], [-5.224, 7.74, 19.097], [-2.654, 3.925, 19.102], [-0.084, 0.111, 19.115], [-14.012, 12.797, 19.12], [-11.447, 8.996, 19.122], [-8.884, 5.198, 19.122], [-6.324, 1.401, 19.115], [-17.662, 10.255, 19.125], [-15.105, 6.451, 19.126], [-12.547, 2.648, 19.122], [-9.65, 2.394, 19.084], [-11.117, 12.547, 19.082], [-8.553, 8.74, 19.08], [-5.989, 4.929, 19.079], [-15.868, 3.641, 19.073], [-17.328, 13.787, 19.071], [-14.767, 9.985, 19.075], [-12.209, 6.189, 19.082], [-3.427, 1.119, 19.081], [-4.893, 11.262, 19.082], [-2.326, 7.45, 19.078], [-4.69, 10.949, 16.178], [-2.126, 7.144, 16.178], [-15.675, 3.338, 16.178], [-17.139, 13.486, 16.178], [-10.914, 12.217, 16.178], [-8.351, 8.412, 16.178], [-5.788, 4.607, 16.178], [-3.225, 0.801, 16.178], [-14.576, 9.68, 16.178], [-12.013, 5.875, 16.178], [-9.45, 2.07, 16.178], [-6.516, 1.701, 16.19], [-7.981, 11.849, 16.19], [-5.418, 8.043, 16.19], [-2.855, 4.238, 16.19], [-12.741, 2.97, 16.19], [-14.206, 13.117, 16.19], [-11.643, 9.312, 16.19], [-9.08, 5.506, 16.19], [-0.292, 0.433, 16.19], [-17.868, 10.58, 16.19], [-15.304, 6.775, 16.19], [-17.801, 10.482, 13.047], [-15.238, 6.677, 13.047], [-12.675, 2.871, 13.047], [-14.14, 13.019, 13.047], [-7.915, 11.75, 13.047], [-5.352, 7.945, 13.047], [-2.788, 4.14, 13.047], [-0.225, 0.334, 13.047], [-11.576, 9.214, 13.047], [-9.013, 5.408, 13.047], [-6.45, 1.603, 13.047], [-3.516, 1.234, 12.984], [-4.981, 11.382, 12.984], [-2.418, 7.576, 12.984], [-15.966, 3.771, 12.984], [-9.741, 2.503, 12.984], [-11.206, 12.65, 12.984], [-8.643, 8.845, 12.984], [-6.08, 5.04, 12.984], [-17.431, 13.918, 12.984], [-14.868, 10.113, 12.984], [-12.304, 6.308, 12.984], [-14.802, 10.015, 9.861], [-12.238, 6.21, 9.861], [-9.675, 2.404, 9.861], [-11.14, 12.552, 9.861], [-4.915, 11.283, 9.861], [-2.352, 7.478, 9.861], [-15.9, 3.673, 9.861], [-17.365, 13.82, 9.861], [-8.577, 8.746, 9.861], [-6.014, 4.941, 9.861], [-3.45, 1.136, 9.861], [-0.517, 0.767, 9.873], [-18.093, 10.915, 9.873], [-15.53, 7.109, 9.873], [-12.966, 3.304, 9.873], [-6.742, 2.036, 9.873], [-8.206, 12.183, 9.873], [-5.643, 8.378, 9.873], [-3.08, 4.572, 9.873], [-14.431, 13.452, 9.873], [-11.868, 9.646, 9.873], [-9.305, 5.841, 9.873], [-11.802, 9.548, 6.97], [-9.238, 5.743, 6.97], [-6.675, 1.937, 6.97], [-8.14, 12.085, 6.97], [-18.026, 10.816, 6.97], [-15.463, 7.011, 6.97], [-12.9, 3.206, 6.97], [-14.365, 13.353, 6.97], [-5.577, 8.279, 6.97], [-3.014, 4.474, 6.97], [-0.45, 0.669, 6.97], [-13.628, 0.3, 6.925], [-15.093, 10.448, 6.925], [-12.53, 6.642, 6.925], [-9.967, 2.837, 6.925], [-3.742, 1.568, 6.925], [-5.206, 11.716, 6.925], [-2.643, 7.911, 6.925], [-16.191, 4.105, 6.925], [-11.431, 12.984, 6.925], [-8.868, 9.179, 6.925], [-6.305, 5.374, 6.925]]}}], "notes_on_the_results": {"known_limit": "For monolayer α-In₂Se₃ (octahedral In down) on Sb(01-12), the barriers depend on where in the sheet its HSE06 edges are lined up. If r²SCAN+rVV10's potential is read at the face that is away from the contact, in place of the innermost atoms, the electron barrier is about 0.17 eV higher, and the hole barrier as much lower, which is 11% of the sheet's gap. Which reading is the better is untested here, so that is an uncertainty, and not a correction. Both come from the same runs of our DFT code, and differ because the contact doesn't shift the potential evenly through the sheet. ", "notes": ["the sheet is polar, so its ionisation energy and affinity are those of the side that faces the contact; on the free sheet's far side the vacuum level differs from that side's by −1.36 eV, in r²SCAN", "in the slab's own method the sheet's conduction edge lies at −0.49 eV from the Fermi level, so with 0.1 eV of smearing electrons enter that band and hold the Fermi level there; the electron barrier uses HSE06's edge with its spin–orbit shift, which lies at +0.13 eV from that one"]}, "run_times": ["starting structure from the learned potential PET-MAD, 2 runs (168 to 190 atoms): 41 to 42 s each on 16 vCPUs (AMD EPYC).", "r²SCAN+rVV10 relaxation in our DFT code, 2 runs (168 to 190 atoms): 1,414 to 2,819 s each on 60 vCPUs (AMD EPYC).", "r²SCAN+rVV10 single point in our DFT code, 2 runs (168 to 190 atoms): 281 to 564 s each on 60 vCPUs (AMD EPYC).", "r²SCAN+rVV10 single points on the whole and its two parts in our DFT code, 2 runs (168 to 190 atoms): 834 to 980 s each on 60 vCPUs (AMD EPYC)."]}